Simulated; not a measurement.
{"formula": "Ba9Nb2(N3)N9", "space_group": "P-1", "property": "refractive index and optical absorption", "method": {"name": "r²SCAN by independent particles, moved to HSE06's gap, without excitons, local fields, phonons or spin–orbit coupling", "program": "dft", "known_error": "In our tests on 54 crystals with direct gaps over 1.2 eV, it missed the refractive index measured below the gap by 3% on average, while Abbe numbers were about a quarter too high, and absorption near the edge was often only half the measured."}, "notes": ["The onsets share the error of HSE06's gap. In our tests on 150 semiconductors to which it gave 1 to 4 eV, HSE06 missed the measured gap by 0.3 eV on average, and was up to about 1 eV too narrow in ionic ones.", "Coordinates of k are in the reciprocal axes of the conventional cell.", "The remaining notes are on the crystal's structure and ground state.", "r²SCAN makes azides too stable beside N₂. So an azide can seem stable though the real one would release energy by giving off N₂.", "The gap in r²SCAN is typically 20 to 30% too narrow, by our tests."], "values": {"refractive_index_at_long_wavelengths": 2.41, "electronic_permittivity": 5.81, "refractive_index_at_589_nm": 2.67, "refractive_index_at_589_nm_by_polarisation": {"at 33° from b": 2.56, "at 19° from a": 2.67, "at 18° from c": 2.78}, "birefringence_at_long_wavelengths": 0.123, "birefringence_at_589_nm": 0.218, "abbe_number": null, "onset_of_direct_absorption_at_1_per_μm_eV": 2.31, "onset_above_band_gap_eV": 0.1, "onset_of_direct_absorption_at_10_per_μm_eV": 2.5, "direct_absorption_at_589_nm_per_μm": 0, "efficiency_of_an_ideal_solar_cell_0.5_μm_thick_by_direct_absorption_percent": 16.3}, "structure": {"cell": {"a": 8.071, "b": 9.693, "c": 12.734, "alpha": 76.91, "beta": 85.91, "gamma": 88.45}, "sites": [["Ba", "2i", 0.0125, 0.1655, 0.0862], ["Ba", "2i", 0.0309, 0.8777, 0.3741], ["Ba", "2i", 0.0433, 0.576, 0.2359], ["Ba", "2i", 0.2326, 0.7994, 0.6501], ["Ba", "2i", 0.2461, 0.4805, 0.4981], ["Ba", "2i", 0.328, 0.9106, 0.1208], ["Ba", "2i", 0.4771, 0.2452, 0.1249], ["Ba", "2i", 0.4871, 0.4366, 0.766], ["Ba", "2i", 0.4915, 0.1192, 0.61], ["Nb", "2i", 0.2282, 0.1384, 0.8399], ["Nb", "2i", 0.238, 0.1965, 0.3783], ["N", "2i", 0.0058, 0.8636, 0.1159], ["N", "2i", 0.0494, 0.3225, 0.4085], ["N", "2i", 0.1771, 0.5732, 0.8873], ["N", "2i", 0.2291, 0.1206, 0.2467], ["N", "2i", 0.2307, 0.5517, 0.9732], ["N", "2i", 0.2368, 0.03, 0.4972], ["N", "2i", 0.2516, 0.2934, 0.7106], ["N", "2i", 0.2863, 0.6907, 0.3231], ["N", "2i", 0.2894, 0.5341, 0.0575], ["N", "2i", 0.2921, 0.9547, 0.8039], ["N", "2i", 0.357, 0.1775, 0.9552], ["N", "2i", 0.445, 0.2991, 0.3785]], "relaxed_in": "r²SCAN", "starting_structure": "a calculated one from the Alexandria database"}, "ground_state": {"method": "r²SCAN", "program": "dft", "energy_above_hull_meV_per_atom": 61, "magnetic_order": "none"}, "notes_on_the_results": {"notes": ["Every transition is moved up by 0.68 eV, which makes the least direct gap 2.23 eV, as in HSE06. The band gap in HSE06 is 2.20 eV, and without phonons nothing is absorbed between the two.", "The transition across r²SCAN's least direct gap, at a point near k = (0.08, 0.35, 0.35), is weak: its Kane energy 2|p|²/m is 0.03 eV, as a mean over polarisations. The first transition at that point whose mean Kane energy is 1 eV or more lies 2.13 eV higher.", "Some polarisation reaches 1 per μm at 2.23 eV, and at 2.35 eV all of them do, a spread of 0.12 eV. The first polarisation lies at 26° from a and the last at 25° from a, 51° apart. In between, the strongest absorption falls back to 1.5 per μm, at 2.30 eV.", "Up to 9 eV, the mean ε₂, smoothed by 0.1 eV, has peaks of 2.1 at 2.6 eV and 9.1 at 6.4 eV.", "The mean index rises by 0.1982 from 656 to 486 nm, for an Abbe number of 8.5, which doesn't count, since the crystal absorbs at or near those wavelengths.", "Sunlight (AM1.5G) offers 10.6 mA/cm² above the band gap of 2.20 eV, of which a film 500 nm thick on a mirror, with no reflection at its front, absorbs 9.3. With only the radiative loss of a perfect absorber with that gap, a film's efficiency would be 16.3%."]}, "run_times": {"this_property": ["HSE06 single point with band energies (46 atoms, 6 k-points, bands at 9 k-points): 94 s on 32 vCPUs (Intel Xeon).", "r²SCAN single point with independent-particle optics (46 atoms, 18 k-points, 469 bands, k·p interpolation between the k-points): 4.3 min on 16 vCPUs (Intel Xeon).", "r²SCAN single point with independent-particle optics (46 atoms, 18 k-points, 1 k-point for the optics, 184 empty bands): 89 s on 16 vCPUs (Intel Xeon).", "Together these used 2.4 vCPU-hours."]}}